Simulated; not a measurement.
{"formula": "OsP2", "space_group": "Pnnm", "property": "spin–orbit splittings at the band edges", "method": {"name": "r²SCAN with spin–orbit coupling", "program": "dft", "known_error": "In our tests on 11 semiconductors with no atom heavier than tellurium, r²SCAN's split-off energies were typically 5% under the measured ones (in Carrier and Wei, arXiv:cond-mat/0403409), while its gaps are usually too narrow, and its spin splittings have had only one test against measurement (Sakano et al., arXiv:1205.3005)."}, "notes": ["The bands, and so the gap, were made self-consistent with spin–orbit coupling, with no atom moved.", "The crystal has an inversion, which with time reversal keeps every level twofold, so no band's spins are split.", "Coordinates of k are in the reciprocal axes of the conventional cell."], "values": {"r²SCAN_gap_without_the_coupling_eV": 0.9, "r²SCAN_gap_with_the_coupling_eV": 0.87, "valence_top_at": "near k = (0, 0.35, 0.18)", "conduction_bottom_at": "near k = (0, 0, 0.15)", "valence_spin_splitting_meV": 0, "valence_spin_splitting_coefficient_α_eV_Å": 0, "conduction_spin_splitting_meV": 0, "conduction_spin_splitting_coefficient_α_eV_Å": 0}, "measured": ["Measured: band gap 1.13 eV (powder, 298 K, diffuse reflectance).", "Measured: optical gap 1.2 eV (ceramic, 298 K, diffuse reflectance).", "Measured: optical gap 1.2 eV (at 300 K, by optical reflectance, on a polycrystal)."], "structure": {"cell": {"a": 5.101, "b": 5.909, "c": 2.943}, "sites": [["Os", "2a", 0, 0, 0], ["P", "4g", 0.1633, 0.3729, 0]], "relaxed_in": "r²SCAN", "starting_structure": "a measured one from the Crystallography Open Database"}, "ground_state": {"method": "r²SCAN", "program": "dft", "energy_above_hull_meV_per_atom": 0, "magnetic_order": "none"}, "notes_on_the_results": {"notes": ["Without the coupling, neither edge is a threefold level that lies clear of the other bands, so no split-off energy is given.", "The remaining notes are on the crystal's structure and ground state.", "At its size, the gap in r²SCAN is typically 20 to 40% too narrow, by our tests, and can be under half the real one."]}, "run_times": {"this_property": ["r²SCAN+SOC single point with band energies (6 atoms, 168 k-points, with a search for the band edges over many further k-points): 4 s on 16 vCPUs (AMD EPYC)."]}}